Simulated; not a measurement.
{"formula": "BaMgF4", "space_group": "Cmc2_1", "property": "point defect", "of": {"defect": "F vacancy", "site": ["F", "4a", 0, 0.4753, 0.3462]}, "method": {"name": "DD-RSH-CAM supercell at one k-point, with the atoms held where r²SCAN left them after a search in PBEsol, and corrected for its size", "program": "VASP 6.6.1, with our DFT code for the band gap and the permittivities, and pydefect 0.10.1 for the correction", "known_error": "Seven anion vacancies' levels were 0.2 eV from measured ones on average."}, "notes": ["The remaining notes are on the crystal's structure and ground state.", "The gap of a halide in r²SCAN is typically 25 to 35% too narrow, by our tests."], "caution": "Some of these results are doubtful; see the notes after them.", "structure": {"cell": {"a": 4.124, "b": 14.477, "c": 5.819}, "sites": [["Ba", "4a", 0, 0.148, 0], ["Mg", "4a", 0, 0.4141, 0.0366], ["F", "4a", 0, 0.079, 0.5453], ["F", "4a", 0, 0.3039, 0.2337], ["F", "4a", 0, 0.333, 0.772], ["F", "4a", 0, 0.4753, 0.3462]], "relaxed_in": "r²SCAN", "starting_structure": "a measured one from the Crystallography Open Database"}, "values": {"host_band_gap_eV": 13.22, "stable_charges": [1, 0, -1], "transition_levels": [{"charges": "+1/0", "above_valence_band_eV": 10.53, "below_conduction_band_eV": 2.7}, {"charges": "0/-1", "above_valence_band_eV": 10.74, "below_conduction_band_eV": 2.48}]}, "ground_state": {"method": "r²SCAN", "program": "our DFT code", "energy_above_hull_meV_per_atom": 4, "magnetic_order": "none"}, "notes_on_the_results": {"notes": ["Charges from +1 to −1 were calculated, in a supercell of 48 atoms whose images lie 9.5 Å apart. There, at one mean-value k-point, away from Γ, VASP relaxed ten defect structures with PBEsol, and then, with r²SCAN, the best at each charge that the defect held. A relaxation stops, often at its first step in the second functional, once it is predicted to gain under 4 meV more in the first or 8 meV in the second, and that gain is counted. One that runs out of steps may have up to 50 meV left. The size correction (after Kumagai and Oba) uses a static permittivity of 8.0 to 15.4 by axis. Of three sites it is on the one that is lowest at a charge of +1, by 0.33 and 0.46 eV in PBEsol. Its other charges were started only there, and on another site its levels may differ. Of the four sites that F has, only three were calculated.", "VASP then ran DD-RSH-CAM on three of the defect's structures and on the perfect cell, with the atoms held. Those are the states that were stable in r²SCAN or might become so, and the hybrid hasn't tested any other charge. The valence-band top is the perfect cell's highest level, moved by r²SCAN's step from its k-point to the true top, and the gap of 13.2 eV is DD-RSH-CAM's by our DFT code. DD-RSH-CAM's share of exact exchange falls from 100% at short range to 45% at long range, which is the inverse of the crystal's electronic permittivity, and is half way between at 0.3 Å.", "As the Fermi level rises through the gap, the defect's charge goes from +1 to 0, then −1. (+1/0) lies 10.53 eV above the valence-band top and 2.70 eV below the conduction-band bottom. (0/−1) lies 10.74 eV above the valence-band top and 2.48 eV below the conduction-band bottom.", "Counting from the valence-band top, the study from r²SCAN's energies, in HSE06's gap of 9.3 eV, has (+1/0) at 7.64 eV; (0/−1) at 7.95 eV. That puts (+1/0) 1.67 eV and (0/−1) 1.36 eV below HSE06's conduction-band bottom.", "At a charge of +1, one F atom nearby moves 2.0 Å, to lie between two empty sites, and then has 2 Mg at 1.94 to 2.03 Å and 1 Ba at 2.80 Å, while one other F atom moves 1.4 Å towards the site. At a charge of 0, with one unpaired electron and 67% of the atoms' spin on one Mg and two Ba, one F atom nearby moves 2.9 Å, into the empty site (so that the vacancy is then on that atom's site), and then has 2 Mg at 1.94 to 2.02 Å and 2 Ba at 2.84 Å. At a charge of −1, its 2 nearest Mg (at first 1.95 to 2.01 Å away) move about 0.15 Å inwards.", "At a charge of 0 the vacancy has moved from the site that is named to a neighbouring one, which may be of another kind. Only the nearest neighbours are listed, so longer bonds may be left out.", "The charge 0 is stable by only 0.11 eV, which is within this method's error, so it may not be stable at all. In our tests on seven alkali halides, DD-RSH-CAM's gap was within 0.45 eV of the measured one in five, and 0.8 and 1.3 eV too wide in the two fluorides. So this gap may be too wide, and levels may lie nearer one edge or both than is given."]}, "run_times": {"this_property": ["Our DFT code, r²SCAN DFPT permittivity and Born charges with their ground state (12 atoms, 48 k-points, further k-points of its own for the field's response): 16 s on 4 vCPUs (Intel Xeon 6975P-C).", "Our DFT code, RPA@r²SCAN dielectric matrix at one q-point with its ground state (12 atoms, 6 k-points, 725 empty bands, 150 eV screening cutoff): 21 s on 16 vCPUs (AMD EPYC).", "Our DFT code, DD-RSH-CAM single point (12 atoms, 36 k-points): 37 s on 16 vCPUs (AMD EPYC).", "Our DFT code, DD-RSH-CAM's screened stand-in single point with band energies (12 atoms, 36 k-points, bands at 3 k-points): 48 s on 16 vCPUs (AMD EPYC).", "Our DFT code, r²SCAN single point (12 atoms, 48 k-points): 9 s on 4 vCPUs (AMD EPYC).", "Our DFT code, HSE06 single point with band energies (12 atoms, 36 k-points, bands at 3 k-points): 46 s on 16 vCPUs (AMD EPYC).", "Our DFT code, r²SCAN single point with band energies (12 atoms, 135 k-points, bands at 4 k-points): 18 s on 4 vCPUs (AMD EPYC).", "Our DFT code, r²SCAN DFPT Γ-point phonons, permittivity and Born charges with their ground state (12 atoms, 48 k-points, further k-points of its own for the field's response): 18 s on 16 vCPUs (AMD EPYC).", "pydefect, finite-size charge corrections, 11 runs: 2 s each on 4 vCPUs, summing to 22 s.", "Its runs, timed or not, include those on the perfect crystal, and the semilocal search for the defect's structures."]}}